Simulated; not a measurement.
{"formula": "CsAgPuSe3", "space_group": "Cmcm", "property": "magnetic ground state among collinear orders", "method": {"name": "r²SCAN+rVV10", "program": "dft", "known_error": "On compounds of Ce, Yb and the actinides in our tests, it told rightly whether a magnet has a net moment or is an antiferromagnet in 29 of 41, and gave moments to 30 of 43 that have no magnetic order."}, "notes": ["The moments are spins alone, and a site's is that within a sphere whose radius is about 0.4 of its atom's shortest bond.", "A label such as Se1 counts that element's sites, in the structure's order.", "The values with spin–orbit coupling rest on a further run, with no atom moved and the spins started along c. All the others leave it out. A small change in an actinide's spin doesn't show that the coupling matters little.", "A partly filled 5f shell has several states in r²SCAN, and a calculation can end in one that is up to 0.1 eV per atom above the lowest, with another gap and another ranking of the magnetic orders.", "The moments on plutonium are the spins alone, without the orbital moment, which opposes the spin and is usually as large or larger. The real moments on plutonium, and their order, may be quite different, or they may vanish. With five 5f electrons plutonium's real moment is about 1 μB at most, and with six it is zero, so a larger spin here doesn't mean a larger real moment.", "r²SCAN puts the filled 5f levels of plutonium too high and the empty ones too low, so the real gap may be much wider than r²SCAN's."], "caution": "Some of these results are doubtful; see the notes after them.", "structure": {"cell": {"a": 4.26, "b": 15.513, "c": 10.848}, "sites": [["Cs", "4c", 0, 0.2547, 0.25], ["Ag", "4c", 0, 0.5426, 0.25], ["Pu", "4a", 0, 0, 0], ["Se", "4c", 0, 0.9412, 0.25], ["Se", "8f", 0, 0.3804, 0.5387]], "relaxed_in": "r²SCAN+rVV10", "starting_structure": "a guess, made by putting other elements into another crystal's structure, and relaxing or resizing it with learned potentials"}, "values": {"magnetic_order": "antiferromagnetic", "kind_of_order_is_decided_in_this_method": false, "net_moment_μB_per_formula_unit": 0.0, "site_moments_μB": {"Ag": [0.06, -0.06], "Pu": [4.29, -4.29], "Se1": [0.12, -0.12], "Se2": [0.11, -0.11]}, "with_spin_orbit": {"sizes_of_spin_moments_μB": {"Pu": 4.07}}, "without_it_on_the_same_k_points": {"sizes_of_spin_moments_μB": {"Pu": 4.29}}, "list_of_orders": [{"order": "the ground state's order (spins opposed in none of the Pu–Pu pairs at 4.26 Å, none at 5.42 Å and all at 8.04 Å)", "energy_meV_per_magnetic_atom": -0.8}, {"order": "parallel spins", "energy_meV_per_magnetic_atom": 0}, {"order": "spins opposed in none of the Pu–Pu pairs at 4.26 Å, half at 5.42 Å and all at 8.04 Å", "energy_meV_per_magnetic_atom": 9.5}, {"order": "spins opposed in none of the Pu–Pu pairs at 4.26 Å, half at 5.42 Å and none at 8.04 Å", "energy_meV_per_magnetic_atom": 10.2}, {"order": "spins opposed in none of the Pu–Pu pairs at 4.26 Å, all at 5.42 Å and all at 8.04 Å", "energy_meV_per_magnetic_atom": 18.7}]}, "ground_state": {"method": "r²SCAN+rVV10", "program": "dft", "energy_above_hull_meV_per_atom": 0}, "notes_on_the_results": {"notes": ["By their coarse meshes of k-points, the list's energies can be several meV off.", "The magnetic order is undecided, since the lowest states are too close to rank with confidence. One of them has a net moment of 4.0 μB per formula unit, and the values are for another. Spins are parallel out to 6.90 Å, and opposed in all of the Pu–Pu pairs at 8.04 Å and in none at 8.52 Å. The spins form alternating (010) layers, 7.8 Å apart. The pairs that Se bridges at over 140° are Pu–Se–Pu at 5.42 Å (143°), all parallel.", "This is the lowest state found from nine collinear starts. The list's distances and energies, per Pu, are from rougher runs with fewer k-points, on the structure relaxed from parallel spins. With the full k-points, and relaxed only where that promised a gain, this state lies 0.7 meV per Pu below parallel spins. Relaxing this order promised next to no gain, so its structure is the one to which the parallel start relaxed. The list leaves out further states, from +19.2 up.", "The ground state's band edges weren't searched for again with spin–orbit coupling, so its gap with that may be too wide."]}}